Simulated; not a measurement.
{"material": "amorphous SiO₂/largely crystalline HfO₂ with an oxide layer of 50% Al and 50% In", "family": "dipole layers between amorphous silica and largely crystalline hafnia", "design": {"dopant": "Al", "codopant": "In", "share": 50}, "added_cations_1e14_per_cm2": {"Al": 3.63, "In": 3.63}, "method": "Learned potentials made this structure. NEP89 quenched the two films, and PET-MAD relaxed them, and then, with every mass set to 25 u, melted the middle of the stack at 5000 K, held it at 3200 K for 4.5 ps, cooled it to 1400 K in 9 ps and then to 100 K, and relaxed it. r²SCAN at 500 eV (PAW, Γ point, dipole correction) then relaxed it for up to 12 steps, towards 0.12 eV/Å. Atoms tagged 0 stayed where the potentials put them, and those tagged 2 moved as one body. The undoped stacks' and crystalline oxides' values were calculated beforehand in the DFT code, with the same PAW files. A threshold shift is the vacuum step of a blank, which is the same stack with a layer of HfO₂, less this stack's.", "check_against_measurements": "This method missed its check: for six elements, differences between mean shifts were 0.32 V off, where 0.25 was allowed and predicting no change gives 0.44. That supports a large change's direction, and not its size. The other quantities are unchecked. Measured with Al alone, in other stacks: +40 mV for each 10¹⁴/cm² (Suarez-Segovia et al., IEEE Electron Device Letters), and +0.12 V for 0.56 nm of its oxide (Zheng et al., IEEE Transactions on Electron Devices, 2022). No measured shift was compared for In.", "limits": "There is no silicon channel, gate metal or fixed charge, and the layer was put at the interface by hand. The potentials have no explicit long-range electrostatics. PET-MAD's energies favour large dipoles more than r²SCAN's do, so it probably exaggerates differences between layers. The slab's free faces can set its gap. The melt's height is fixed by an assumed volume for each oxide, which the added thickness mostly repeats.", "note": "This is one small glass. Its step scatters from glass to glass by 0.6 to 1.2 V, depending on the layer, so only the mean of many is a prediction. A state's shares are as the DFT code divides it among the atoms, and another division would give other shares.", "zero_of_the_shifts": "The blank only adds HfO₂ to HfO₂, which should shift nothing, yet its vacuum step lies 0.26 ± 0.05 V from that of the stack with no layer, for an unknown cause. So the zero of these shifts is unsure by about that much, and those from the blank were mostly more negative than the measured ones.", "threshold_shift_of_all_cells_V": {"mean": 0.037, "standard_error": 0.075, "cells": 128, "mean_from_the_stack_with_no_layer": 0.302}, "r2SCAN": {"vacuum_step_hafnia_less_silica_eV": -1.759, "slab_gap_eV": 2.903, "highest_filled_state_shares": {"O": 0.95, "Si": 0.01, "Hf": 0.01, "Al": 0.01, "In": 0.02}, "lowest_empty_state_shares": {"O": 0.51, "Si": 0.02, "Hf": 0.03, "Al": 0.02, "In": 0.42}, "threshold_shift_V": 0.656, "largest_force_left_eV_per_angstrom": 0.064, "dopants": {"Al": {"effective_coordination_number": 4.38, "oxygen_bond_angstrom": 1.811, "share_of_its_oxygens_on_Si": 0.29, "share_of_its_oxygens_on_Hf": 0.57}, "In": {"effective_coordination_number": 4.43, "oxygen_bond_angstrom": 2.13, "share_of_its_oxygens_on_Si": 0.18, "share_of_its_oxygens_on_Hf": 0.71}}, "Si_O_Si_bridges": 44, "oxygens_on_one_Si": 8, "O_O_bonds": 0}, "structure_from_the_learned_potentials": {"cell_angstrom": [10.5, 10.5, 28.0], "elements": "O Si O Si O O Si Si O Si O Si O O O O Si O O O O Si Si O O O Si O O O O O Si O O O O Si O O O O Si O O Si Si Si O O O Si O O Si O O O O O O Si Si O O O O O Si Si Si Si O O O O O Hf O Hf O Hf O O O O Hf O O O Hf O O O Hf Hf O O O O O Hf O O O Hf O O O O O Hf Hf Hf Hf Hf Hf O O Hf O O O O Hf Hf O Hf O O Hf O Hf O O O O Hf Hf Hf O O O O Al O Al O O In O In O O O In O O In O Al Al O O", "tags": "11000111100000111010100001100110101010001001010000001100100111111111110012121112111122121221121111122122122212211212212221221212222211112212121111111111111111111111", "positions_angstrom": [[0.117, 5.709, 17.244], [6.753, 2.417, 10.912], [5.775, 4.204, 5.297], [0.482, 7.724, 5.94], [7.397, 4.171, 7.307], [2.755, 3.618, 9.701], [5.487, 10.429, 10.646], [1.884, 8.675, 12.396], [6.466, 3.64, 11.916], [7.151, 4.893, 5.86], [1.87, 5.605, 8.175], [2.647, 4.184, 8.186], [4.549, 8.046, 6.198], [10.038, 4.964, 7.171], [7.01, 2.818, 9.377], [5.983, 5.744, 10.61], [5.846, 6.98, 9.634], [0.224, 9.252, 5.396], [7.322, 7.754, 9.633], [6.677, 8.81, 7.311], [5.436, 1.519, 10.955], [1.114, 0.074, 5.848], [10.056, 5.0, 5.54], [2.691, 8.866, 8.101], [0.391, 0.531, 7.216], [1.302, 4.785, 11.573], [2.59, 3.817, 11.305], [0.072, 7.45, 7.516], [1.223, 1.496, 5.067], [10.237, 5.915, 9.693], [0.038, 1.472, 12.123], [8.544, 4.627, 5.036], [3.253, 8.804, 9.669], [0.797, 4.043, 5.06], [1.934, 10.287, 12.594], [3.434, 2.932, 5.351], [6.694, 10.2, 9.516], [5.918, 7.465, 6.829], [4.088, 4.281, 7.45], [10.306, 6.548, 5.058], [5.887, 8.766, 15.42], [8.363, 1.619, 7.401], [0.286, 5.98, 8.196], [9.72, 3.534, 10.665], [2.669, 10.062, 5.902], [5.486, 4.913, 11.886], [9.507, 0.617, 8.024], [7.537, 9.067, 8.656], [5.611, 6.534, 8.121], [2.092, 7.518, 5.888], [8.942, 9.605, 8.129], [4.738, 3.371, 6.254], [8.072, 1.649, 11.445], [9.859, 1.152, 9.53], [7.131, 2.637, 7.791], [1.788, 3.089, 7.313], [9.318, 5.744, 12.119], [5.706, 2.26, 7.024], [6.842, 6.506, 5.892], [5.378, 5.981, 15.746], [4.004, 10.198, 9.988], [9.579, 1.938, 10.922], [6.468, 5.505, 14.649], [4.471, 7.756, 9.976], [3.924, 4.549, 11.846], [2.064, 8.468, 10.756], [5.804, 9.692, 12.02], [2.457, 2.41, 12.118], [1.479, 1.312, 12.841], [10.263, 5.011, 11.051], [1.808, 2.898, 5.676], [3.081, 8.616, 6.536], [2.238, 9.127, 15.646], [2.182, 9.027, 22.96], [9.248, 0.236, 19.251], [5.682, 9.025, 22.956], [4.012, 8.138, 17.259], [0.469, 6.895, 18.914], [9.184, 5.437, 19.328], [3.933, 2.628, 22.522], [1.472, 1.617, 14.458], [3.996, 1.719, 18.73], [4.33, 2.744, 16.599], [3.901, 5.116, 17.62], [3.935, 4.097, 21.131], [7.434, 4.096, 21.14], [5.694, 4.272, 17.226], [2.191, 6.584, 22.905], [2.048, 5.525, 19.277], [0.432, 4.1, 21.144], [7.432, 2.623, 22.527], [0.451, 8.104, 13.077], [5.708, 0.242, 19.25], [9.182, 6.583, 22.912], [3.954, 6.705, 18.866], [0.526, 1.678, 18.786], [4.033, 0.211, 17.287], [7.464, 8.106, 17.224], [2.262, 2.754, 18.597], [2.186, 3.776, 22.952], [7.436, 1.371, 20.941], [5.762, 9.349, 17.624], [3.94, 6.625, 20.946], [0.425, 1.374, 20.946], [0.317, 0.531, 17.074], [5.685, 5.214, 21.428], [0.43, 9.346, 21.146], [7.435, 6.624, 20.95], [7.532, 2.797, 17.071], [3.931, 9.345, 21.14], [9.18, 3.774, 22.96], [9.176, 4.251, 17.642], [3.812, 7.992, 15.055], [3.934, 7.876, 22.533], [2.336, 9.387, 17.68], [0.432, 7.879, 22.54], [9.182, 5.215, 21.436], [2.136, 0.273, 19.224], [5.684, 1.331, 22.892], [7.432, 7.876, 22.536], [3.931, 1.37, 20.94], [2.32, 7.989, 19.138], [7.434, 9.343, 21.142], [5.684, 6.581, 22.906], [9.198, 9.391, 17.624], [0.431, 2.627, 22.53], [9.261, 2.754, 18.982], [5.683, 10.459, 21.423], [0.434, 6.626, 20.954], [9.18, 9.027, 22.964], [2.181, 10.463, 21.429], [5.68, 3.773, 22.953], [7.424, 6.769, 18.859], [4.244, 10.028, 14.208], [0.383, 3.142, 16.835], [7.514, 5.358, 17.366], [2.18, 1.335, 22.897], [9.181, 10.463, 21.43], [7.446, 1.562, 18.781], [2.185, 5.216, 21.43], [5.692, 2.799, 18.835], [9.178, 1.332, 22.903], [6.34, 1.075, 14.626], [5.746, 5.471, 19.239], [0.179, 1.739, 15.672], [5.723, 7.988, 19.086], [6.059, 9.925, 13.765], [9.348, 8.561, 15.645], [3.018, 7.868, 13.225], [0.69, 7.676, 15.324], [2.297, 6.418, 15.663], [8.879, 7.538, 12.85], [7.819, 6.447, 14.682], [6.685, 3.929, 15.026], [9.122, 1.939, 15.014], [1.987, 4.607, 17.138], [0.538, 8.434, 17.529], [7.454, 0.11, 17.353], [4.244, 1.206, 15.286], [5.795, 5.785, 13.198], [7.608, 8.103, 15.358], [7.473, 2.29, 15.273], [7.65, 8.911, 13.695], [9.14, 7.98, 19.088]]}, "structure_after_r2SCAN": {"cell_angstrom": [10.5, 10.5, 28.0], "elements": "O Si O Si O O Si Si O Si O Si O O O O Si O O O O Si Si O O O Si O O O O O Si O O O O Si O O O O Si O O Si Si Si O O O Si O O Si O O O O O O Si Si O O O O O Si Si Si Si O O O O O Hf O Hf O Hf O O O O Hf O O O Hf O O O Hf Hf O O O O O Hf O O O Hf O O O O O Hf Hf Hf Hf Hf Hf O O Hf O O O O Hf Hf O Hf O O Hf O Hf O O O O Hf Hf Hf O O O O Al O Al O O In O In O O O In O O In O Al Al O O", "tags": "11000111100000111010100001100110101010001001010000001100100111111111110012121112111122121221121111122122122212211212212221221212222211112212121111111111111111111111", "positions_angstrom": [[0.359, 5.872, 16.92], [6.804, 2.402, 10.927], [5.775, 4.204, 5.297], [0.482, 7.724, 5.94], [7.397, 4.171, 7.307], [2.821, 3.642, 9.689], [5.536, 10.41, 10.614], [2.023, 8.658, 12.29], [6.506, 3.64, 11.913], [7.151, 4.893, 5.86], [1.87, 5.605, 8.175], [2.647, 4.184, 8.186], [4.549, 8.046, 6.198], [10.038, 4.964, 7.171], [7.012, 2.794, 9.382], [6.0, 5.674, 10.505], [5.868, 6.976, 9.623], [0.224, 9.252, 5.396], [7.338, 7.763, 9.642], [6.677, 8.81, 7.311], [5.507, 1.477, 11.031], [1.114, 0.074, 5.848], [10.056, 5.0, 5.54], [2.691, 8.866, 8.101], [0.391, 0.531, 7.216], [1.366, 4.774, 11.573], [2.665, 3.836, 11.284], [0.072, 7.45, 7.516], [1.223, 1.496, 5.067], [10.259, 5.912, 9.698], [0.144, 1.426, 12.067], [8.544, 4.627, 5.036], [3.299, 8.81, 9.631], [0.797, 4.043, 5.06], [2.071, 10.266, 12.492], [3.434, 2.932, 5.351], [6.717, 10.239, 9.464], [5.918, 7.465, 6.829], [4.088, 4.281, 7.45], [10.306, 6.548, 5.058], [6.161, 8.848, 15.178], [8.363, 1.619, 7.401], [0.286, 5.98, 8.196], [9.805, 3.51, 10.638], [2.669, 10.062, 5.902], [5.545, 4.926, 11.836], [9.507, 0.617, 8.024], [7.537, 9.067, 8.656], [5.611, 6.534, 8.121], [2.092, 7.518, 5.888], [8.942, 9.605, 8.129], [4.738, 3.371, 6.254], [8.141, 1.666, 11.464], [9.875, 1.127, 9.526], [7.131, 2.637, 7.791], [1.788, 3.089, 7.313], [9.396, 5.723, 12.108], [5.706, 2.26, 7.024], [6.842, 6.506, 5.892], [5.625, 6.112, 15.596], [4.049, 10.205, 9.962], [9.645, 1.924, 10.913], [6.678, 5.638, 14.469], [4.509, 7.765, 9.973], [3.98, 4.566, 11.876], [2.089, 8.454, 10.662], [5.931, 9.584, 11.911], [2.571, 2.384, 11.991], [1.617, 1.286, 12.719], [10.332, 4.986, 11.038], [1.808, 2.898, 5.676], [3.081, 8.616, 6.536], [2.464, 9.124, 15.427], [2.468, 9.134, 22.687], [9.514, 0.346, 19.01], [5.968, 9.132, 22.683], [4.301, 8.236, 17.016], [0.737, 7.004, 18.652], [9.493, 5.537, 19.048], [4.219, 2.734, 22.25], [1.689, 1.638, 14.317], [4.267, 1.829, 18.466], [4.596, 2.847, 16.368], [4.179, 5.173, 17.443], [4.221, 4.204, 20.859], [7.72, 4.203, 20.868], [5.971, 4.368, 17.005], [2.477, 6.691, 22.632], [2.292, 5.619, 18.997], [0.718, 4.207, 20.871], [7.717, 2.73, 22.254], [0.628, 8.052, 12.971], [5.982, 0.342, 18.982], [9.467, 6.69, 22.639], [4.245, 6.81, 18.601], [0.796, 1.791, 18.534], [4.298, 0.313, 17.029], [7.727, 8.228, 16.99], [2.534, 2.852, 18.357], [2.472, 3.882, 22.679], [7.722, 1.478, 20.668], [6.033, 9.456, 17.379], [4.226, 6.732, 20.673], [0.71, 1.481, 20.673], [0.476, 0.665, 16.829], [5.971, 5.321, 21.156], [0.716, 9.452, 20.874], [7.721, 6.73, 20.677], [7.776, 2.905, 16.822], [4.216, 9.452, 20.867], [9.466, 3.881, 22.687], [9.453, 4.363, 17.365], [4.068, 8.035, 14.831], [4.219, 7.983, 22.26], [2.633, 9.466, 17.435], [0.718, 7.986, 22.267], [9.468, 5.322, 21.163], [2.399, 0.371, 18.954], [5.969, 1.438, 22.619], [7.718, 7.982, 22.264], [4.217, 1.477, 20.668], [2.611, 8.075, 18.889], [7.72, 9.45, 20.869], [5.969, 6.688, 22.633], [9.471, 9.506, 17.389], [0.716, 2.734, 22.257], [9.528, 2.866, 18.708], [5.969, 10.566, 21.15], [0.72, 6.733, 20.682], [9.466, 9.133, 22.691], [2.466, 10.569, 21.156], [5.965, 3.88, 22.68], [7.709, 6.878, 18.591], [4.472, 10.096, 14.043], [0.669, 3.264, 16.603], [7.801, 5.468, 17.104], [2.466, 1.442, 22.624], [9.466, 10.57, 21.157], [7.721, 1.668, 18.517], [2.471, 5.323, 21.157], [5.966, 2.896, 18.605], [9.464, 1.439, 22.63], [6.576, 1.18, 14.4], [6.049, 5.573, 18.978], [0.375, 1.87, 15.46], [6.002, 8.088, 18.836], [6.295, 9.988, 13.6], [9.623, 8.632, 15.45], [3.225, 7.882, 13.037], [0.923, 7.635, 15.176], [2.601, 6.443, 15.457], [9.061, 7.603, 12.653], [8.018, 6.578, 14.455], [6.908, 4.061, 14.816], [9.36, 2.184, 14.758], [2.277, 4.715, 16.866], [0.811, 8.572, 17.333], [7.729, 0.226, 17.089], [4.477, 1.316, 15.038], [5.913, 5.898, 13.064], [7.886, 8.232, 15.139], [7.696, 2.422, 15.022], [7.944, 9.069, 13.489], [9.409, 8.085, 18.848]]}, "run_times": ["melt and quench of 2 cells with the learned potential PET-MAD, 64 runs (164 atoms): 1,983 to 5,738 s each on 4 vCPUs (AMD EPYC, Intel Xeon).", "r²SCAN relaxation, 128 runs (164 atoms): 97 to 1,461 s each on 16 vCPUs (AMD EPYC, Intel Xeon).", "HSE06 single point, 4 runs (164 atoms): 412 to 609 s each on 16 vCPUs (AMD EPYC)."]}